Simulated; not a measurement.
{"material": "ZrNi on H-terminated diamond(110)", "family": "contacts to diamond", "design": {"semiconductor": "diamond", "face": "(110)", "contact": "ZrNi", "termination": "H"}, "name": "ZrNi on H-terminated diamond(110)", "semiconductor": "diamond", "semiconductor_face": "(110)", "contact": "ZrNi", "contact_structure": "relaxed from COD 2310219", "contact_space_group": "Cmcm", "spin": "none, so any magnetic order is left out", "terminating_element": "H", "segregated_element": null, "method": "Periodic cells of alternating semiconductor and contact, each with two interfaces and its own orientation of the contact, which takes the strain. The learned potential PET-MAD chose each cell's endings and arrangement. Our DFT code then relaxed all but the semiconductor's middle in r²SCAN (PAW, 480 eV). A barrier joins r²SCAN's Fermi level to the bulk's HSE06 band edges through the electrostatic potential in that middle, with spin–orbit coupling in the valence edge. It and the interface energy are means of the cell's two interfaces. The interface energy is against the bulk semiconductor and the strained contact, whose strain energy is the learned potential's, at the chemical potentials given, which are in the middle of any range that is left free, and against the pure element for any added atoms. That with no reservoir has each cell at the potentials that favour it least, of those that the two crystals allow. A relaxation has settled once its forces are under 0.12 eV/Å and the next step promises under 0.03 eV, or once they are under 0.35 eV/Å and two steps have gained under 0.03 eV.", "check_against_measurements": {"summary": "This method failed its comparison with measurements on such contacts. Against published hole barriers of 38 contacts on bare or terminated diamond, it was 0.62 eV off (root mean square), and 0.31 eV too high on average. The difference between two contacts or terminations was 0.66 eV off, which ties with the 0.67 eV of predicting none. Compounds and interface energies are unchecked. That comparison came before terminated faces were made to keep their order, and a rerun of most of those cases was no better. The calculated gap is 5.30 eV, against a measured 5.47 (as quoted by Baumann and Nemanich, Journal of Applied Physics 83, 2072, 1998). So these values are this method's, and aren't known to be a real contact's.", "properties": {}}, "notes": ["every interface is clean and at 0 K; the search lets the outer 3 to 4 Å of each crystal mix, which for a reactive metal can take up most or all of the contact, as that may be only 11 Å thick", "the search is short and can miss the lowest arrangement, and the barriers have no image lowering or band bending", "the k-mesh is shifted to leave out the zone's centre, so states at a band's very edge aren't sampled; a negative barrier means that the Fermi level lies in the band, and its size is rough", "VASP supplied the band edges' small steps from the k-mesh to the true extrema, and the spin–orbit shift", "each face has one terminating atom for each of its outer atoms, and the search favoured arrangements that keep that layer on it under the contact"], "electron_barrier_eV": 4.56, "hole_barrier_eV": 0.74, "hse06_band_gap_eV": 5.3, "interface_energy_J_per_m2": 0.83, "interface_energy_with_no_reservoir_J_per_m2": 0.83, "values_are": "means over the cells", "cells_without_a_result": 0, "barrier_standard_error_eV": 0.08, "barrier_standard_error_is": "from the 0.14 eV by which such a contact's cells usually scatter", "chemical_potentials_against_the_elements_eV": {"C": 0.0, "Zr": -0.46, "Ni": -0.46}, "cells": [{"contact_face": "(010)", "contact_strains_percent": [5.6, -3.5], "area_angstrom2": 53.8, "formula": "C180H24Ni24Zr24", "electron_barrier_eV": 4.54, "hole_barrier_eV": 0.76, "interface_energy_J_per_m2": 0.78, "k_mesh": [6, 4, 1], "largest_force_eV_per_angstrom": 0.336, "relaxation_settled": true, "thickest_mixed_layer_angstrom": 0.0, "contact_atoms": 48, "contact_atoms_over_3.6_angstrom_from_the_semiconductors": 48, "structure_from_the_learned_potential": {"lattice_angstrom": [[-5.035, 0.0, 0.0], [-2.518, -10.682, 0.0], [-2.297, -3.883, 37.226]], "species": ["Zr", "Zr", "Zr", "Zr", "Ni", "Ni", "Ni", "Ni", "Ni", "Ni", "Ni", "Ni", "Zr", "Zr", "Zr", "Zr", "H", "H", "H", "H", "H", "H", "H", "H", "H", "H", "H", "H", "C", "C", "C", "C", "C", "C", "C", "C", "C", "C", "C", "C", "C", "C", "C", "C", "C", "C", "C", "C", "C", "C", "C", "C", "C", "C", "C", "C", "C", "C", "C", "C", "C", "C", "C", "C", "C", "C", "C", "C", "C", "C", "C", "C", "C", "C", "C", "C", "C", "C", "C", "C", "C", "C", "C", "C", "C", "C", "C", "C", "C", "C", "C", "C", "C", "C", "C", "C", "C", "C", "C", "C", "C", "C", "C", "C", "C", "C", "C", "C", "C", "C", "C", "C", "C", "C", "C", "C", "C", "C", "C", "C", "C", "C", "C", "C", "C", "C", "C", "C", "C", "C", "C", "C", "C", "C", "C", "C", "C", "C", "C", "C", "C", "C", "C", "C", "C", "C", "C", "C", "C", "C", "C", "C", "C", "C", "C", "C", "C", "C", "C", "C", "C", "C", "C", "C", "C", "C", "C", "C", "C", "C", "C", "C", "C", "C", "C", "C", "C", "C", "C", "C", "C", "C", "C", "C", "C", "C", "C", "C", "C", "C", "C", "C", "C", "C", "C", "C", "C", "C", "C", "C", "C", "C", "C", "C", "C", "C", "C", "C", "H", "H", "H", "H", "H", "H", "H", "H", "H", "H", "H", "H", "Zr", "Zr", "Zr", "Zr", "Ni", "Ni", "Ni", "Ni", "Ni", "Ni", "Ni", "Ni", "Zr", "Zr", "Zr", "Zr", "Zr", "Zr", "Zr", "Zr", "Ni", "Ni", "Ni", "Ni", "Ni", "Ni", "Ni", "Ni", "Zr", "Zr", "Zr", "Zr"], "cartesian_positions_angstrom": [[-5.592, -1.485, -14.448], [-6.849, -6.825, -14.446], [-3.617, -4.092, -14.433], [-4.871, -9.431, -14.43], [-4.341, -6.683, -13.825], [-3.084, -1.344, -13.824], [-6.117, -4.204, -13.801], [-7.371, -9.551, -13.801], [-4.73, -2.585, -12.262], [-5.978, -7.932, -12.262], [-2.557, -5.658, -12.248], [-1.296, -0.325, -12.246], [-2.232, -2.896, -11.815], [-3.477, -8.23, -11.817], [-5.04, -5.321, -11.732], [-3.777, 0.024, -11.731], [-6.305, -5.659, -9.077], [-2.508, -7.699, -9.077], [-5.044, -7.689, -9.086], [-1.247, -2.096, -9.07], [-3.777, -9.223, -9.081], [-5.047, -0.582, -9.071], [-3.781, -2.103, -9.076], [-2.522, -4.145, -9.072], [-5.039, -4.127, -9.076], [-6.289, -9.202, -9.072], [-3.767, -5.673, -9.072], [-2.508, -0.577, -9.067], [-6.298, -6.254, -8.151], [-2.521, -7.104, -8.152], [-1.258, -2.693, -8.144], [-5.041, -7.106, -8.156], [-3.782, -6.26, -8.141], [-2.519, -10.662, -8.148], [-3.778, -9.811, -8.149], [-2.518, -3.543, -8.147], [-3.776, -2.69, -8.148], [-5.038, -10.659, -8.143], [-6.296, -9.808, -8.152], [-5.034, -3.542, -8.144], [-2.521, -8.014, -6.922], [-5.039, -0.895, -6.92], [-2.522, -0.894, -6.918], [-2.516, -4.456, -6.918], [-3.78, -8.898, -6.922], [-5.038, -8.013, -6.923], [-1.264, -1.778, -6.917], [-6.294, -5.342, -6.921], [-6.297, -8.895, -6.924], [-5.037, -4.455, -6.916], [-3.78, -1.78, -6.918], [-3.776, -5.337, -6.921], [-3.778, -9.79, -5.662], [-5.036, -0.0, -5.663], [-2.521, 0.001, -5.66], [-6.298, -9.789, -5.668], [-5.036, -3.562, -5.659], [-3.779, -2.67, -5.658], [-2.52, -7.124, -5.661], [-1.259, -2.671, -5.66], [-2.519, -3.56, -5.661], [-5.036, -7.121, -5.664], [-6.297, -6.232, -5.66], [-3.777, -6.23, -5.663], [-1.258, -1.78, -4.404], [-3.777, -1.78, -4.403], [-3.777, -8.9, -4.403], [-5.034, -4.453, -4.404], [-5.036, -0.891, -4.407], [-2.516, -8.014, -4.404], [-6.293, -8.903, -4.408], [-3.774, -5.34, -4.404], [-2.517, -0.892, -4.403], [-1.258, -5.34, -4.405], [-5.036, -8.011, -4.406], [-2.516, -4.451, -4.404], [0.0, 0.0, -3.147], [-1.259, -2.67, -3.147], [-2.518, -7.121, -3.147], [-3.777, -9.792, -3.147], [-2.518, 0.0, -3.147], [-3.777, -2.67, -3.147], [-5.036, -7.121, -3.147], [-6.294, -9.792, -3.147], [-5.036, -3.561, -3.147], [-6.294, -6.231, -3.147], [-2.518, -3.561, -3.147], [-3.777, -6.231, -3.147], [-6.294, -8.902, -1.888], [-5.036, -0.89, -1.888], [-1.259, -5.341, -1.888], [-2.518, -8.011, -1.888], [-3.777, -8.902, -1.888], [-2.518, -0.89, -1.888], [-3.777, -5.341, -1.888], [-5.036, -8.011, -1.888], [-3.777, -1.78, -1.888], [-5.036, -4.451, -1.888], [-1.259, -1.78, -1.888], [-2.518, -4.451, -1.888], [-5.036, -7.121, -0.629], [-6.294, -9.792, -0.629], [-5.036, -3.561, -0.629], [-6.294, -6.231, -0.629], [-2.518, -7.121, -0.629], [-3.777, -9.792, -0.629], [-2.518, -3.561, -0.629], [-3.777, -6.231, -0.629], [-2.518, 0.0, -0.629], [-3.777, -2.67, -0.629], [0.0, 0.0, -0.629], [-1.259, -2.67, -0.629], [-3.777, -5.341, 0.629], [-5.036, -8.011, 0.629], [-3.777, -1.78, 0.629], [-5.036, -4.451, 0.629], [-6.294, -5.341, 0.629], [-2.518, -8.011, 0.629], [-1.259, -1.78, 0.629], [-2.518, -4.451, 0.629], [-3.777, -8.902, 0.629], [-2.518, -0.89, 0.629], [-6.294, -8.902, 0.629], [-5.036, -0.89, 0.629], [-2.518, -3.561, 1.888], [-3.777, -6.231, 1.888], [-2.518, 0.0, 1.888], [-3.777, -2.67, 1.888], [-5.036, -3.561, 1.888], [-6.294, -6.231, 1.888], [0.0, 0.0, 1.888], [-1.259, -2.67, 1.888], [-2.518, -7.121, 1.888], [-3.777, -9.792, 1.888], [-5.036, -7.121, 1.888], [-6.294, -9.792, 1.888], [-1.259, -1.78, 3.147], [-2.518, -4.451, 3.147], [-3.777, -8.902, 3.147], [-2.518, -0.89, 3.147], [-3.777, -1.78, 3.147], [-5.036, -4.451, 3.147], [-6.294, -8.902, 3.147], [-5.036, -0.89, 3.147], [-1.259, -5.341, 3.147], [-2.518, -8.011, 3.147], [-3.777, -5.341, 3.147], [-5.036, -8.011, 3.147], [-2.519, -10.683, 4.404], [-5.037, -7.119, 4.404], [-5.04, -10.681, 4.406], [-3.779, -2.672, 4.404], [-5.039, -3.561, 4.406], [-2.519, -7.12, 4.406], [-1.263, -2.669, 4.407], [-3.779, -9.792, 4.406], [-3.778, -6.229, 4.406], [-2.52, -3.562, 4.404], [-6.296, -6.23, 4.405], [-6.298, -9.789, 4.406], [-5.037, -0.889, 5.662], [-2.522, -0.888, 5.663], [-1.262, -1.776, 5.662], [-3.778, -1.779, 5.659], [-5.034, -8.012, 5.659], [-1.258, -5.339, 5.662], [-2.517, -4.449, 5.664], [-6.293, -8.899, 5.664], [-3.776, -5.338, 5.663], [-2.517, -8.011, 5.663], [-3.775, -8.9, 5.663], [-5.035, -4.448, 5.665], [-6.294, -6.232, 6.917], [-3.781, -2.67, 6.914], [-1.261, -2.665, 6.919], [-3.777, -6.229, 6.917], [-2.516, -0.003, 6.921], [-2.52, -3.557, 6.918], [-5.034, 0.001, 6.918], [-3.777, -9.79, 6.919], [-6.292, -9.792, 6.916], [-5.041, -3.561, 6.923], [-5.034, -7.123, 6.917], [-2.518, -7.121, 6.92], [-3.78, -5.335, 8.176], [-2.521, -0.897, 8.178], [-3.782, -1.778, 8.174], [-5.04, -4.456, 8.181], [-2.52, -4.452, 8.177], [-3.778, -8.896, 8.18], [-5.036, -0.89, 8.177], [-6.299, -5.339, 8.178], [-1.258, -1.774, 8.18], [-6.295, -8.901, 8.178], [-2.517, -8.016, 8.179], [-5.038, -8.015, 8.178], [-3.775, -6.25, 9.401], [-5.038, -3.538, 9.408], [-6.298, -9.811, 9.407], [-2.514, -3.536, 9.404], [-3.777, -9.813, 9.406], [-5.039, -10.663, 9.406], [-3.777, -2.69, 9.406], [-2.519, -10.663, 9.407], [-2.518, -7.104, 9.41], [-5.032, -7.101, 9.406], [-1.258, -2.682, 9.412], [-6.294, -6.255, 9.407], [-3.77, -9.206, 10.327], [-5.038, -4.141, 10.331], [-3.783, -5.657, 10.329], [-2.525, -0.58, 10.33], [-3.767, -2.091, 10.33], [-5.024, -0.576, 10.333], [-2.513, -4.129, 10.333], [-6.301, -9.223, 10.338], [-1.267, -2.087, 10.335], [-5.029, -7.689, 10.337], [-6.282, -5.663, 10.334], [-2.525, -7.697, 10.335], [-2.59, -5.216, 12.937], [-3.845, -10.548, 12.944], [-4.827, -2.795, 13.038], [-6.072, -8.129, 13.048], [-5.149, -5.562, 13.466], [-3.887, -0.228, 13.471], [-3.537, -7.83, 13.486], [-2.289, -2.48, 13.484], [-3.672, -4.111, 15.012], [-4.926, -9.458, 15.019], [-1.914, -6.56, 15.039], [-0.656, -1.224, 15.039], [-1.175, -3.98, 15.652], [-2.43, -9.321, 15.656], [-4.419, -6.724, 15.664], [-3.162, -1.386, 15.666], [-1.86, -6.676, 17.85], [-3.732, -4.021, 17.846], [-0.601, -1.336, 17.851], [-4.989, -9.361, 17.848], [-2.473, -9.346, 18.416], [-4.378, -6.694, 18.425], [-1.215, -4.004, 18.415], [-3.119, -1.354, 18.426], [-5.94, -8.017, 20.034], [-2.808, -5.35, 20.013], [-4.68, -2.678, 20.035], [-1.548, -0.009, 20.014], [-4.068, 0.0, 20.592], [-3.422, -8.022, 20.596], [-5.328, -5.34, 20.591], [-2.161, -2.681, 20.597]]}, "structure_relaxed_in_r2scan": {"lattice_angstrom": [[-5.035, 0.0, 0.0], [-2.518, -10.682, 0.0], [-2.317, -3.869, 37.496]], "species": ["Zr", "Zr", "Zr", "Zr", "Ni", "Ni", "Ni", "Ni", "Ni", "Ni", "Ni", "Ni", "Zr", "Zr", "Zr", "Zr", "H", "H", "H", "H", "H", "H", "H", "H", "H", "H", "H", "H", "C", "C", "C", "C", "C", "C", "C", "C", "C", "C", "C", "C", "C", "C", "C", "C", "C", "C", "C", "C", "C", "C", "C", "C", "C", "C", "C", "C", "C", "C", "C", "C", "C", "C", "C", "C", "C", "C", "C", "C", "C", "C", "C", "C", "C", "C", "C", "C", "C", "C", "C", "C", "C", "C", "C", "C", "C", "C", "C", "C", "C", "C", "C", "C", "C", "C", "C", "C", "C", "C", "C", "C", "C", "C", "C", "C", "C", "C", "C", "C", "C", "C", "C", "C", "C", "C", "C", "C", "C", "C", "C", "C", "C", "C", "C", "C", "C", "C", "C", "C", "C", "C", "C", "C", "C", "C", "C", "C", "C", "C", "C", "C", "C", "C", "C", "C", "C", "C", "C", "C", "C", "C", "C", "C", "C", "C", "C", "C", "C", "C", "C", "C", "C", "C", "C", "C", "C", "C", "C", "C", "C", "C", "C", "C", "C", "C", "C", "C", "C", "C", "C", "C", "C", "C", "C", "C", "C", "C", "C", "C", "C", "C", "C", "C", "C", "C", "C", "C", "C", "C", "C", "C", "C", "C", "C", "C", "C", "C", "C", "C", "H", "H", "H", "H", "H", "H", "H", "H", "H", "H", "H", "H", "Zr", "Zr", "Zr", "Zr", "Ni", "Ni", "Ni", "Ni", "Ni", "Ni", "Ni", "Ni", "Zr", "Zr", "Zr", "Zr", "Zr", "Zr", "Zr", "Zr", "Ni", "Ni", "Ni", "Ni", "Ni", "Ni", "Ni", "Ni", "Zr", "Zr", "Zr", "Zr"], "cartesian_positions_angstrom": [[-5.555, -1.475, -14.534], [-6.816, -6.814, -14.537], [-3.596, -4.088, -14.56], [-4.851, -9.431, -14.564], [-4.307, -6.715, -13.973], [-3.045, -1.379, -13.97], [-6.114, -4.19, -13.976], [-7.367, -9.537, -13.98], [-4.525, -2.871, -12.41], [-5.785, -8.212, -12.414], [-2.762, -5.349, -12.391], [-1.491, -0.02, -12.396], [-1.999, -2.728, -11.896], [-3.26, -8.072, -11.911], [-5.289, -5.504, -11.866], [-4.016, -0.154, -11.863], [-6.298, -5.661, -9.087], [-2.518, -7.683, -9.079], [-5.036, -7.686, -9.072], [-1.264, -2.102, -9.084], [-3.799, -9.245, -9.086], [-5.041, -0.57, -9.086], [-3.773, -2.113, -9.086], [-2.524, -4.141, -9.074], [-5.017, -4.124, -9.082], [-6.273, -9.219, -9.076], [-3.765, -5.647, -9.072], [-2.509, -0.569, -9.075], [-6.294, -6.246, -8.16], [-2.519, -7.098, -8.152], [-1.262, -2.693, -8.161], [-5.034, -7.098, -8.15], [-3.776, -6.245, -8.155], [-2.515, -10.665, -8.161], [-3.779, -9.814, -8.152], [-2.52, -3.546, -8.156], [-3.774, -2.687, -8.156], [-5.036, -10.666, -8.15], [-6.29, -9.81, -8.155], [-5.032, -3.543, -8.156], [-2.515, -8.02, -6.93], [-5.034, -0.897, -6.93], [-2.516, -0.898, -6.925], [-2.517, -4.458, -6.926], [-3.777, -8.9, -6.927], [-5.035, -8.016, -6.924], [-1.26, -1.779, -6.93], [-6.292, -5.339, -6.929], [-6.29, -8.901, -6.925], [-5.033, -4.456, -6.93], [-3.773, -1.776, -6.93], [-3.774, -5.335, -6.923], [-3.776, -9.792, -5.664], [-5.035, -0.001, -5.666], [-2.517, -0.001, -5.666], [-6.294, -9.791, -5.662], [-5.034, -3.562, -5.665], [-3.776, -2.668, -5.667], [-2.518, -7.121, -5.669], [-1.26, -2.671, -5.664], [-2.519, -3.563, -5.665], [-5.035, -7.118, -5.665], [-6.296, -6.228, -5.664], [-3.774, -6.228, -5.66], [-1.258, -1.78, -4.406], [-3.778, -1.78, -4.406], [-3.778, -8.902, -4.407], [-5.034, -4.452, -4.408], [-5.037, -0.889, -4.408], [-2.517, -8.012, -4.409], [-6.293, -8.901, -4.405], [-3.775, -5.34, -4.402], [-2.517, -0.891, -4.407], [-1.261, -5.34, -4.407], [-5.036, -8.01, -4.407], [-2.519, -4.45, -4.405], [0.0, 0.0, -3.147], [-1.259, -2.67, -3.147], [-2.518, -7.121, -3.147], [-3.777, -9.792, -3.147], [-2.518, 0.0, -3.147], [-3.777, -2.67, -3.147], [-5.036, -7.121, -3.147], [-6.294, -9.792, -3.147], [-5.036, -3.561, -3.147], [-6.294, -6.231, -3.147], [-2.518, -3.561, -3.147], [-3.777, -6.231, -3.147], [-6.294, -8.902, -1.888], [-5.036, -0.89, -1.888], [-1.259, -5.341, -1.888], [-2.518, -8.011, -1.888], [-3.777, -8.902, -1.888], [-2.518, -0.89, -1.888], [-3.777, -5.341, -1.888], [-5.036, -8.011, -1.888], [-3.777, -1.78, -1.888], [-5.036, -4.451, -1.888], [-1.259, -1.78, -1.888], [-2.518, -4.451, -1.888], [-5.036, -7.121, -0.629], [-6.294, -9.792, -0.629], [-5.036, -3.561, -0.629], [-6.294, -6.231, -0.629], [-2.518, -7.121, -0.629], [-3.777, -9.792, -0.629], [-2.518, -3.561, -0.629], [-3.777, -6.231, -0.629], [-2.518, 0.0, -0.629], [-3.777, -2.67, -0.629], [0.0, 0.0, -0.629], [-1.259, -2.67, -0.629], [-3.777, -5.341, 0.629], [-5.036, -8.011, 0.629], [-3.777, -1.78, 0.629], [-5.036, -4.451, 0.629], [-6.294, -5.341, 0.629], [-2.518, -8.011, 0.629], [-1.259, -1.78, 0.629], [-2.518, -4.451, 0.629], [-3.777, -8.902, 0.629], [-2.518, -0.89, 0.629], [-6.294, -8.902, 0.629], [-5.036, -0.89, 0.629], [-2.518, -3.561, 1.888], [-3.777, -6.231, 1.888], [-2.518, 0.0, 1.888], [-3.777, -2.67, 1.888], [-5.036, -3.561, 1.888], [-6.294, -6.231, 1.888], [0.0, 0.0, 1.888], [-1.259, -2.67, 1.888], [-2.518, -7.121, 1.888], [-3.777, -9.792, 1.888], [-5.036, -7.121, 1.888], [-6.294, -9.792, 1.888], [-1.259, -1.78, 3.147], [-2.518, -4.451, 3.147], [-3.777, -8.902, 3.147], [-2.518, -0.89, 3.147], [-3.777, -1.78, 3.147], [-5.036, -4.451, 3.147], [-6.294, -8.902, 3.147], [-5.036, -0.89, 3.147], [-1.259, -5.341, 3.147], [-2.518, -8.011, 3.147], [-3.777, -5.341, 3.147], [-5.036, -8.011, 3.147], [-2.523, -10.685, 4.408], [-5.038, -7.124, 4.409], [-5.034, -10.686, 4.409], [-3.779, -2.671, 4.407], [-5.037, -3.563, 4.408], [-2.518, -7.124, 4.405], [-1.26, -2.672, 4.406], [-3.779, -9.791, 4.406], [-3.778, -6.232, 4.407], [-2.519, -3.564, 4.407], [-6.297, -6.233, 4.404], [-6.296, -9.795, 4.406], [-5.04, -0.892, 5.669], [-2.517, -0.892, 5.671], [-1.26, -1.785, 5.667], [-3.778, -1.779, 5.666], [-5.037, -8.014, 5.67], [-1.258, -5.345, 5.664], [-2.518, -4.454, 5.667], [-6.298, -8.903, 5.666], [-3.777, -5.345, 5.67], [-2.521, -8.013, 5.664], [-3.778, -8.901, 5.662], [-5.035, -4.454, 5.666], [-6.296, -6.231, 6.926], [-3.777, -2.67, 6.926], [-1.261, -2.675, 6.927], [-3.779, -6.232, 6.929], [-2.519, 0.002, 6.926], [-2.52, -3.563, 6.922], [-5.038, 0.001, 6.924], [-3.778, -9.787, 6.923], [-6.297, -9.79, 6.926], [-5.036, -3.564, 6.924], [-5.037, -7.122, 6.927], [-2.52, -7.123, 6.924], [-3.778, -5.339, 8.192], [-2.517, -0.891, 8.191], [-3.78, -1.774, 8.191], [-5.036, -4.456, 8.186], [-2.521, -4.454, 8.186], [-3.781, -8.896, 8.184], [-5.04, -0.893, 8.185], [-6.296, -5.336, 8.186], [-1.26, -1.777, 8.186], [-6.298, -8.897, 8.186], [-2.522, -8.017, 8.186], [-5.04, -8.015, 8.19], [-3.779, -6.253, 9.418], [-5.036, -3.548, 9.416], [-6.302, -9.803, 9.416], [-2.516, -3.547, 9.416], [-3.775, -9.802, 9.417], [-5.038, -10.653, 9.417], [-3.778, -2.695, 9.419], [-2.522, -10.656, 9.405], [-2.52, -7.105, 9.417], [-5.04, -7.105, 9.419], [-1.256, -2.696, 9.409], [-6.298, -6.249, 9.415], [-3.762, -9.209, 10.338], [-5.046, -4.138, 10.338], [-3.79, -5.666, 10.344], [-2.525, -0.557, 10.343], [-3.773, -2.109, 10.345], [-5.036, -0.55, 10.336], [-2.506, -4.119, 10.349], [-6.319, -9.235, 10.351], [-1.263, -2.125, 10.342], [-5.03, -7.687, 10.348], [-6.292, -5.661, 10.338], [-2.522, -7.69, 10.341], [-2.861, -5.407, 13.09], [-4.108, -10.743, 13.078], [-4.596, -2.626, 13.119], [-5.854, -7.968, 13.13], [-5.367, -5.242, 13.609], [-4.098, 0.088, 13.61], [-3.345, -8.12, 13.634], [-2.089, -2.777, 13.633], [-3.677, -4.1, 15.199], [-4.929, -9.449, 15.199], [-1.877, -6.604, 15.191], [-0.616, -1.264, 15.186], [-1.164, -3.982, 15.778], [-2.418, -9.325, 15.779], [-4.389, -6.722, 15.757], [-3.127, -1.38, 15.752], [-1.832, -6.659, 17.98], [-3.729, -4.028, 17.989], [-0.572, -1.318, 17.977], [-4.987, -9.368, 17.989], [-2.471, -9.316, 18.548], [-4.35, -6.71, 18.54], [-1.213, -3.975, 18.548], [-3.09, -1.369, 18.538], [-5.921, -8.007, 20.168], [-2.795, -5.343, 20.162], [-4.662, -2.667, 20.167], [-1.535, -0.002, 20.162], [-4.057, 0.006, 20.722], [-3.404, -8.01, 20.728], [-5.316, -5.335, 20.724], [-2.144, -2.669, 20.725]]}}, {"contact_face": "(111)", "contact_strains_percent": [4.2, -3.9], "area_angstrom2": 53.8, "formula": "C192H24Ni24Zr24", "electron_barrier_eV": 4.61, "hole_barrier_eV": 0.69, "interface_energy_J_per_m2": 0.86, "k_mesh": [6, 4, 1], "largest_force_eV_per_angstrom": 0.301, "relaxation_settled": true, "thickest_mixed_layer_angstrom": 0.0, "contact_atoms": 48, "contact_atoms_over_3.6_angstrom_from_the_semiconductors": 44, "structure_from_the_learned_potential": {"lattice_angstrom": [[-5.035, 0.0, 0.0], [-2.518, -10.682, 0.0], [2.393, 0.138, 38.342]], "species": ["Ni", "Ni", "Zr", "Zr", "Zr", "Zr", "Ni", "Ni", "Ni", "Ni", "Zr", "Zr", "Zr", "Zr", "Ni", "Ni", "H", "H", "H", "H", "H", "H", "H", "H", "H", "H", "H", "H", "C", "C", "C", "C", "C", "C", "C", "C", "C", "C", "C", "C", "C", "C", "C", "C", "C", "C", "C", "C", "C", "C", "C", "C", "C", "C", "C", "C", "C", "C", "C", "C", "C", "C", "C", "C", "C", "C", "C", "C", "C", "C", "C", "C", "C", "C", "C", "C", "C", "C", "C", "C", "C", "C", "C", "C", "C", "C", "C", "C", "C", "C", "C", "C", "C", "C", "C", "C", "C", "C", "C", "C", "C", "C", "C", "C", "C", "C", "C", "C", "C", "C", "C", "C", "C", "C", "C", "C", "C", "C", "C", "C", "C", "C", "C", "C", "C", "C", "C", "C", "C", "C", "C", "C", "C", "C", "C", "C", "C", "C", "C", "C", "C", "C", "C", "C", "C", "C", "C", "C", "C", "C", "C", "C", "C", "C", "C", "C", "C", "C", "C", "C", "C", "C", "C", "C", "C", "C", "C", "C", "C", "C", "C", "C", "C", "C", "C", "C", "C", "C", "C", "C", "C", "C", "C", "C", "C", "C", "C", "C", "C", "C", "C", "C", "C", "C", "C", "C", "C", "C", "C", "C", "C", "C", "C", "C", "C", "C", "C", "C", "C", "C", "C", "C", "C", "C", "C", "C", "C", "C", "C", "C", "H", "H", "H", "H", "H", "H", "H", "H", "H", "H", "H", "H", "Ni", "Ni", "Zr", "Zr", "Zr", "Zr", "Ni", "Ni", "Ni", "Ni", "Zr", "Zr", "Zr", "Zr", "Ni", "Ni", "Ni", "Ni", "Zr", "Zr", "Zr", "Zr", "Ni", "Ni", "Ni", "Ni", "Zr", "Zr", "Zr", "Zr", "Ni", "Ni"], "cartesian_positions_angstrom": [[-4.319, -6.688, -15.903], [-0.554, -1.344, -15.879], [-1.78, -7.23, -15.698], [-3.052, -1.886, -15.697], [-4.211, -9.456, -15.207], [-5.468, -4.113, -15.206], [-2.93, -4.73, -15.039], [-6.712, -10.072, -15.023], [-2.707, -0.731, -13.383], [-1.453, -6.07, -13.376], [-3.957, -6.616, -13.331], [-5.209, -1.273, -13.294], [-2.637, -3.467, -12.845], [-6.414, -8.802, -12.831], [-3.865, -9.39, -12.764], [-5.13, -4.041, -12.756], [-5.034, -3.885, -10.348], [-3.78, -9.478, -10.35], [-2.509, -0.322, -10.344], [-6.296, -5.903, -10.332], [-1.25, -2.35, -10.34], [-3.783, -2.352, -10.334], [-3.769, -5.907, -10.328], [-2.518, -7.433, -10.327], [-5.03, -7.436, -10.323], [-5.041, -0.309, -10.332], [-2.511, -3.857, -10.32], [-6.283, -9.512, -10.321], [-5.034, -4.468, -9.409], [-2.516, -0.906, -9.417], [-6.292, -5.322, -9.404], [-3.775, -8.892, -9.412], [-3.774, -1.759, -9.406], [-1.259, -1.76, -9.41], [-2.519, -8.036, -9.406], [-5.029, -8.036, -9.402], [-3.776, -5.319, -9.401], [-5.035, -0.909, -9.41], [-6.291, -8.882, -9.406], [-2.516, -4.471, -9.397], [-5.036, -3.558, -8.179], [-3.776, -9.798, -8.178], [-5.034, -10.681, -8.184], [-1.257, -2.674, -8.183], [-2.517, -3.554, -8.175], [-6.294, -6.237, -8.176], [-3.777, -2.676, -8.182], [-6.29, -9.795, -8.177], [-5.035, -7.118, -8.178], [-3.776, -6.237, -8.176], [-2.515, -10.675, -8.184], [-2.517, -7.117, -8.18], [-6.295, -5.337, -6.922], [-3.778, -5.341, -6.918], [-5.037, -0.886, -6.923], [-2.516, -0.888, -6.921], [-2.52, -4.449, -6.916], [-3.775, -8.898, -6.922], [-3.777, -1.776, -6.926], [-5.035, -8.01, -6.919], [-6.295, -8.898, -6.918], [-1.259, -1.78, -6.925], [-5.035, -4.448, -6.914], [-2.517, -8.007, -6.921], [-7.553, -10.678, -5.664], [-3.776, -6.23, -5.66], [-5.036, -7.12, -5.66], [-6.294, -6.229, -5.664], [-2.52, -3.554, -5.66], [-2.517, -7.12, -5.661], [-3.777, -2.663, -5.665], [-3.777, -9.79, -5.664], [-5.036, -10.679, -5.661], [-6.294, -9.79, -5.661], [-5.034, -3.553, -5.659], [-1.26, -2.665, -5.662], [-5.035, -8.012, -4.403], [-5.036, -0.886, -4.407], [-3.779, -1.779, -4.403], [-5.037, -4.449, -4.404], [-2.518, -8.011, -4.403], [-2.519, -0.89, -4.403], [-1.259, -5.341, -4.404], [-2.517, -4.449, -4.404], [-3.776, -5.338, -4.402], [-1.258, -1.777, -4.402], [-3.776, -8.902, -4.404], [-6.295, -8.9, -4.402], [0.0, 0.0, -3.147], [-1.259, -2.67, -3.147], [-2.518, -7.121, -3.147], [-3.777, -9.792, -3.147], [-2.518, 0.0, -3.147], [-3.777, -2.67, -3.147], [-5.036, -7.121, -3.147], [-6.294, -9.792, -3.147], [-5.036, -3.561, -3.147], [-6.294, -6.231, -3.147], [-2.518, -3.561, -3.147], [-3.777, -6.231, -3.147], [-6.294, -8.902, -1.888], [-5.036, -0.89, -1.888], [-1.259, -5.341, -1.888], [-2.518, -8.011, -1.888], [-3.777, -8.902, -1.888], [-2.518, -0.89, -1.888], [-3.777, -5.341, -1.888], [-5.036, -8.011, -1.888], [-3.777, -1.78, -1.888], [-5.036, -4.451, -1.888], [-1.259, -1.78, -1.888], [-2.518, -4.451, -1.888], [-5.036, -7.121, -0.629], [-6.294, -9.792, -0.629], [-5.036, -3.561, -0.629], [-6.294, -6.231, -0.629], [-2.518, -7.121, -0.629], [-3.777, -9.792, -0.629], [-2.518, -3.561, -0.629], [-3.777, -6.231, -0.629], [-2.518, 0.0, -0.629], [-3.777, -2.67, -0.629], [0.0, 0.0, -0.629], [-1.259, -2.67, -0.629], [-3.777, -5.341, 0.629], [-5.036, -8.011, 0.629], [-3.777, -1.78, 0.629], [-5.036, -4.451, 0.629], [-6.294, -5.341, 0.629], [-2.518, -8.011, 0.629], [-1.259, -1.78, 0.629], [-2.518, -4.451, 0.629], [-3.777, -8.902, 0.629], [-2.518, -0.89, 0.629], [-6.294, -8.902, 0.629], [-5.036, -0.89, 0.629], [-2.518, -3.561, 1.888], [-3.777, -6.231, 1.888], [-2.518, 0.0, 1.888], [-3.777, -2.67, 1.888], [-5.036, -3.561, 1.888], [-6.294, -6.231, 1.888], [0.0, 0.0, 1.888], [-1.259, -2.67, 1.888], [-2.518, -7.121, 1.888], [-3.777, -9.792, 1.888], [-5.036, -7.121, 1.888], [-6.294, -9.792, 1.888], [-1.259, -1.78, 3.147], [-2.518, -4.451, 3.147], [-3.777, -8.902, 3.147], [-2.518, -0.89, 3.147], [-3.777, -1.78, 3.147], [-5.036, -4.451, 3.147], [-6.294, -8.902, 3.147], [-5.036, -0.89, 3.147], [-1.259, -5.341, 3.147], [-2.518, -8.011, 3.147], [-3.777, -5.341, 3.147], [-5.036, -8.011, 3.147], [-2.518, -3.56, 4.404], [-5.038, -10.68, 4.402], [-5.036, -3.562, 4.404], [-2.515, -7.12, 4.402], [-6.295, -9.79, 4.403], [-3.778, -2.671, 4.403], [-7.552, -10.682, 4.403], [-5.036, -7.122, 4.404], [-3.776, -6.232, 4.404], [-1.258, -2.671, 4.404], [-6.293, -6.23, 4.403], [-3.777, -9.792, 4.403], [-2.517, -4.45, 5.663], [-5.036, -0.888, 5.662], [-3.776, -5.339, 5.661], [-2.52, -8.012, 5.659], [-2.521, -0.888, 5.66], [-1.261, -1.776, 5.66], [-3.78, -8.901, 5.662], [-5.036, -4.453, 5.661], [-6.294, -8.9, 5.66], [-3.779, -1.779, 5.66], [-5.037, -8.007, 5.666], [-6.295, -5.342, 5.662], [-1.26, -2.669, 6.917], [-3.779, -2.669, 6.92], [-6.295, -9.79, 6.92], [-2.52, -3.561, 6.923], [-3.775, -9.79, 6.922], [-3.776, -6.226, 6.922], [-6.295, -6.231, 6.923], [-2.517, -10.682, 6.923], [-5.035, -10.678, 6.918], [-5.037, -3.562, 6.919], [-2.52, -7.122, 6.92], [-5.033, -7.118, 6.926], [-2.518, -4.456, 8.181], [-2.517, -0.891, 8.175], [-6.296, -8.898, 8.184], [-1.261, -1.777, 8.178], [-5.038, -0.896, 8.179], [-3.776, -1.774, 8.18], [-3.778, -5.335, 8.184], [-5.037, -4.452, 8.182], [-5.037, -8.015, 8.183], [-2.516, -8.01, 8.184], [-6.294, -5.337, 8.183], [-3.775, -8.894, 8.181], [-2.518, -3.534, 9.4], [-6.298, -9.814, 9.411], [-5.035, -3.543, 9.413], [-5.036, -10.661, 9.408], [-3.78, -6.25, 9.408], [-2.521, -10.665, 9.408], [-1.256, -2.689, 9.407], [-6.295, -6.252, 9.407], [-5.036, -7.103, 9.412], [-3.78, -2.686, 9.411], [-3.777, -9.81, 9.407], [-2.52, -7.1, 9.415], [-6.299, -9.185, 10.326], [-2.52, -4.147, 10.323], [-2.516, -0.581, 10.33], [-5.036, -0.588, 10.326], [-5.033, -7.7, 10.336], [-1.258, -2.101, 10.333], [-2.527, -7.682, 10.342], [-3.785, -5.658, 10.337], [-3.776, -2.107, 10.34], [-6.284, -5.66, 10.335], [-5.031, -4.121, 10.353], [-3.776, -9.226, 10.344], [-5.002, -4.023, 12.772], [-3.747, -9.357, 12.778], [-6.227, -9.95, 12.83], [-2.454, -4.601, 12.844], [-4.914, -6.797, 13.303], [-1.129, -1.453, 13.346], [-3.636, -1.998, 13.377], [-2.383, -7.336, 13.383], [-5.929, -8.681, 15.016], [-2.157, -3.34, 15.034], [-4.654, -3.954, 15.219], [-3.393, -9.291, 15.219], [-2.041, -6.18, 15.701], [-3.312, -0.836, 15.703], [-4.54, -6.726, 15.882], [-0.776, -1.381, 15.908], [-2.947, -7.988, 17.536], [-4.209, -2.649, 17.542], [-1.665, -3.214, 17.695], [-5.438, -8.553, 17.688], [-0.257, -0.101, 18.22], [-4.034, -5.445, 18.212], [-1.491, -6.004, 18.322], [-2.75, -0.663, 18.323], [-4.989, -7.27, 20.02], [-1.213, -1.928, 20.022], [-3.704, -2.486, 20.137], [-2.445, -7.829, 20.129], [-4.822, -10.058, 20.654], [-6.076, -4.717, 20.649], [-3.533, -5.282, 20.81], [-4.796, 0.058, 20.816]]}, "structure_relaxed_in_r2scan": {"lattice_angstrom": [[-5.035, 0.0, 0.0], [-2.518, -10.682, 0.0], [2.424, 0.115, 38.583]], "species": ["Ni", "Ni", "Zr", "Zr", "Zr", "Zr", "Ni", "Ni", "Ni", "Ni", "Zr", "Zr", "Zr", "Zr", "Ni", "Ni", "H", "H", "H", "H", "H", "H", "H", "H", "H", "H", "H", "H", "C", "C", "C", "C", "C", "C", "C", "C", "C", "C", "C", "C", "C", "C", "C", "C", "C", "C", "C", "C", "C", "C", "C", "C", "C", "C", "C", "C", "C", "C", "C", "C", "C", "C", "C", "C", "C", "C", "C", "C", "C", "C", "C", "C", "C", "C", "C", "C", "C", "C", "C", "C", "C", "C", "C", "C", "C", "C", "C", "C", "C", "C", "C", "C", "C", "C", "C", "C", "C", "C", "C", "C", "C", "C", "C", "C", "C", "C", "C", "C", "C", "C", "C", "C", "C", "C", "C", "C", "C", "C", "C", "C", "C", "C", "C", "C", "C", "C", "C", "C", "C", "C", "C", "C", "C", "C", "C", "C", "C", "C", "C", "C", "C", "C", "C", "C", "C", "C", "C", "C", "C", "C", "C", "C", "C", "C", "C", "C", "C", "C", "C", "C", "C", "C", "C", "C", "C", "C", "C", "C", "C", "C", "C", "C", "C", "C", "C", "C", "C", "C", "C", "C", "C", "C", "C", "C", "C", "C", "C", "C", "C", "C", "C", "C", "C", "C", "C", "C", "C", "C", "C", "C", "C", "C", "C", "C", "C", "C", "C", "C", "C", "C", "C", "C", "C", "C", "C", "C", "C", "C", "C", "C", "H", "H", "H", "H", "H", "H", "H", "H", "H", "H", "H", "H", "Ni", "Ni", "Zr", "Zr", "Zr", "Zr", "Ni", "Ni", "Ni", "Ni", "Zr", "Zr", "Zr", "Zr", "Ni", "Ni", "Ni", "Ni", "Zr", "Zr", "Zr", "Zr", "Ni", "Ni", "Ni", "Ni", "Zr", "Zr", "Zr", "Zr", "Ni", "Ni"], "cartesian_positions_angstrom": [[-4.343, -6.659, -16.071], [-0.568, -1.316, -16.063], [-1.807, -7.213, -15.846], [-3.068, -1.867, -15.85], [-4.274, -9.446, -15.434], [-5.515, -4.103, -15.418], [-2.98, -4.667, -15.162], [-6.777, -9.999, -15.141], [-2.726, -0.653, -13.542], [-1.464, -6.0, -13.534], [-3.95, -6.583, -13.538], [-5.213, -1.235, -13.526], [-2.59, -3.459, -12.958], [-6.345, -8.795, -12.936], [-3.779, -9.347, -13.011], [-5.062, -4.004, -12.984], [-5.036, -3.892, -10.344], [-3.778, -9.47, -10.342], [-2.512, -0.323, -10.343], [-6.29, -5.913, -10.339], [-1.248, -2.34, -10.339], [-3.786, -2.338, -10.339], [-3.78, -5.915, -10.337], [-2.528, -7.438, -10.342], [-5.027, -7.436, -10.336], [-5.042, -0.314, -10.344], [-2.513, -3.886, -10.335], [-6.293, -9.492, -10.337], [-5.037, -4.471, -9.411], [-2.518, -0.904, -9.417], [-6.291, -5.332, -9.414], [-3.776, -8.888, -9.412], [-3.777, -1.755, -9.408], [-1.258, -1.757, -9.409], [-2.52, -8.031, -9.419], [-5.032, -8.031, -9.414], [-3.78, -5.327, -9.413], [-5.035, -0.902, -9.42], [-6.294, -8.88, -9.416], [-2.516, -4.484, -9.405], [-5.034, -3.56, -8.183], [-3.776, -9.796, -8.181], [-5.034, -10.679, -8.182], [-1.259, -2.681, -8.188], [-2.518, -3.561, -8.183], [-6.296, -6.239, -8.18], [-3.775, -2.678, -8.185], [-6.294, -9.798, -8.187], [-5.036, -7.118, -8.184], [-3.775, -6.24, -8.184], [-2.518, -10.677, -8.184], [-2.517, -7.123, -8.184], [-6.294, -5.341, -6.923], [-3.777, -5.344, -6.924], [-5.036, -0.89, -6.922], [-2.516, -0.89, -6.92], [-2.519, -4.452, -6.918], [-3.777, -8.9, -6.922], [-3.776, -1.779, -6.925], [-5.036, -8.01, -6.923], [-6.294, -8.902, -6.926], [-1.259, -1.783, -6.928], [-5.034, -4.45, -6.918], [-2.516, -8.012, -6.92], [-7.552, -10.68, -5.664], [-3.776, -6.229, -5.661], [-5.035, -7.117, -5.665], [-6.295, -6.231, -5.663], [-2.516, -3.556, -5.663], [-2.519, -7.118, -5.662], [-3.776, -2.666, -5.665], [-3.775, -9.789, -5.664], [-5.036, -10.678, -5.663], [-6.295, -9.787, -5.664], [-5.036, -3.555, -5.664], [-1.259, -2.664, -5.662], [-5.035, -8.008, -4.406], [-5.033, -0.889, -4.407], [-3.777, -1.78, -4.404], [-5.036, -4.449, -4.408], [-2.518, -8.009, -4.405], [-2.519, -0.889, -4.405], [-1.258, -5.341, -4.404], [-2.517, -4.451, -4.406], [-3.777, -5.339, -4.402], [-1.258, -1.776, -4.402], [-3.777, -8.898, -4.406], [-6.294, -8.897, -4.403], [0.0, 0.0, -3.147], [-1.259, -2.67, -3.147], [-2.518, -7.121, -3.147], [-3.777, -9.792, -3.147], [-2.518, 0.0, -3.147], [-3.777, -2.67, -3.147], [-5.036, -7.121, -3.147], [-6.294, -9.792, -3.147], [-5.036, -3.561, -3.147], [-6.294, -6.231, -3.147], [-2.518, -3.561, -3.147], [-3.777, -6.231, -3.147], [-6.294, -8.902, -1.888], [-5.036, -0.89, -1.888], [-1.259, -5.341, -1.888], [-2.518, -8.011, -1.888], [-3.777, -8.902, -1.888], [-2.518, -0.89, -1.888], [-3.777, -5.341, -1.888], [-5.036, -8.011, -1.888], [-3.777, -1.78, -1.888], [-5.036, -4.451, -1.888], [-1.259, -1.78, -1.888], [-2.518, -4.451, -1.888], [-5.036, -7.121, -0.629], [-6.294, -9.792, -0.629], [-5.036, -3.561, -0.629], [-6.294, -6.231, -0.629], [-2.518, -7.121, -0.629], [-3.777, -9.792, -0.629], [-2.518, -3.561, -0.629], [-3.777, -6.231, -0.629], [-2.518, 0.0, -0.629], [-3.777, -2.67, -0.629], [0.0, 0.0, -0.629], [-1.259, -2.67, -0.629], [-3.777, -5.341, 0.629], [-5.036, -8.011, 0.629], [-3.777, -1.78, 0.629], [-5.036, -4.451, 0.629], [-6.294, -5.341, 0.629], [-2.518, -8.011, 0.629], [-1.259, -1.78, 0.629], [-2.518, -4.451, 0.629], [-3.777, -8.902, 0.629], [-2.518, -0.89, 0.629], [-6.294, -8.902, 0.629], [-5.036, -0.89, 0.629], [-2.518, -3.561, 1.888], [-3.777, -6.231, 1.888], [-2.518, 0.0, 1.888], [-3.777, -2.67, 1.888], [-5.036, -3.561, 1.888], [-6.294, -6.231, 1.888], [0.0, 0.0, 1.888], [-1.259, -2.67, 1.888], [-2.518, -7.121, 1.888], [-3.777, -9.792, 1.888], [-5.036, -7.121, 1.888], [-6.294, -9.792, 1.888], [-1.259, -1.78, 3.147], [-2.518, -4.451, 3.147], [-3.777, -8.902, 3.147], [-2.518, -0.89, 3.147], [-3.777, -1.78, 3.147], [-5.036, -4.451, 3.147], [-6.294, -8.902, 3.147], [-5.036, -0.89, 3.147], [-1.259, -5.341, 3.147], [-2.518, -8.011, 3.147], [-3.777, -5.341, 3.147], [-5.036, -8.011, 3.147], [-2.518, -3.558, 4.405], [-5.036, -10.684, 4.406], [-5.035, -3.56, 4.407], [-2.517, -7.121, 4.404], [-6.293, -9.793, 4.404], [-3.778, -2.669, 4.404], [-7.554, -10.681, 4.405], [-5.036, -7.121, 4.404], [-3.777, -6.231, 4.405], [-1.258, -2.669, 4.406], [-6.294, -6.231, 4.402], [-3.779, -9.793, 4.406], [-2.517, -4.451, 5.665], [-5.036, -0.889, 5.663], [-3.777, -5.339, 5.663], [-2.517, -8.009, 5.663], [-2.518, -0.89, 5.665], [-1.258, -1.778, 5.664], [-3.776, -8.899, 5.664], [-5.036, -4.45, 5.665], [-6.294, -8.902, 5.664], [-3.777, -1.778, 5.661], [-5.036, -8.008, 5.664], [-6.294, -5.34, 5.661], [-1.259, -2.669, 6.922], [-3.776, -2.669, 6.921], [-6.296, -9.79, 6.924], [-2.517, -3.561, 6.922], [-3.776, -9.789, 6.921], [-3.777, -6.227, 6.924], [-6.293, -6.227, 6.922], [-2.518, -10.682, 6.923], [-5.036, -10.678, 6.921], [-5.036, -3.561, 6.923], [-2.518, -7.117, 6.921], [-5.036, -7.119, 6.924], [-2.517, -4.456, 8.185], [-2.519, -0.891, 8.18], [-6.296, -8.896, 8.186], [-1.26, -1.773, 8.184], [-5.035, -0.894, 8.184], [-3.777, -1.774, 8.182], [-3.777, -5.334, 8.186], [-5.036, -4.454, 8.185], [-5.035, -8.015, 8.185], [-2.52, -8.014, 8.181], [-6.294, -5.336, 8.187], [-3.777, -8.899, 8.184], [-2.519, -3.533, 9.407], [-6.295, -9.815, 9.413], [-5.033, -3.543, 9.416], [-5.033, -10.663, 9.414], [-3.775, -6.252, 9.41], [-2.521, -10.662, 9.415], [-1.255, -2.69, 9.412], [-6.297, -6.254, 9.413], [-5.036, -7.101, 9.416], [-3.779, -2.685, 9.415], [-3.779, -9.808, 9.413], [-2.52, -7.108, 9.416], [-6.294, -9.202, 10.335], [-2.517, -4.127, 10.339], [-2.506, -0.574, 10.338], [-5.044, -0.578, 10.336], [-5.028, -7.689, 10.341], [-1.252, -2.101, 10.335], [-2.525, -7.692, 10.341], [-3.781, -5.666, 10.34], [-3.783, -2.105, 10.342], [-6.289, -5.672, 10.344], [-5.03, -4.118, 10.351], [-3.779, -9.222, 10.34], [-5.071, -4.059, 12.938], [-3.838, -9.398, 12.969], [-6.306, -9.951, 12.88], [-2.507, -4.606, 12.906], [-4.917, -6.829, 13.479], [-1.146, -1.48, 13.491], [-3.632, -2.065, 13.48], [-2.369, -7.412, 13.49], [-5.869, -8.748, 15.084], [-2.115, -3.396, 15.108], [-4.616, -3.96, 15.37], [-3.337, -9.299, 15.387], [-2.03, -6.196, 15.796], [-3.292, -0.85, 15.791], [-4.53, -6.746, 16.013], [-0.757, -1.403, 16.022], [-2.962, -7.996, 17.668], [-4.213, -2.66, 17.659], [-1.675, -3.222, 17.774], [-5.457, -8.566, 17.766], [-0.246, -0.125, 18.311], [-4.023, -5.462, 18.306], [-1.483, -6.007, 18.42], [-2.742, -0.666, 18.422], [-4.964, -7.28, 20.102], [-1.189, -1.94, 20.106], [-3.685, -2.483, 20.225], [-2.425, -7.821, 20.221], [-4.773, -10.063, 20.76], [-6.036, -4.725, 20.753], [-3.498, -5.286, 20.873], [-4.75, 0.051, 20.866]]}}, {"contact_face": "(111)", "contact_strains_percent": [5.7, -5.3], "area_angstrom2": 53.8, "formula": "C180H24Ni24Zr24", "electron_barrier_eV": 4.53, "hole_barrier_eV": 0.76, "interface_energy_J_per_m2": 0.87, "k_mesh": [6, 4, 1], "largest_force_eV_per_angstrom": 0.232, "relaxation_settled": true, "thickest_mixed_layer_angstrom": 0.0, "contact_atoms": 48, "contact_atoms_over_3.6_angstrom_from_the_semiconductors": 42, "structure_from_the_learned_potential": {"lattice_angstrom": [[-5.035, 0.0, 0.0], [-2.518, -10.682, 0.0], [3.101, 2.082, 37.169]], "species": ["Zr", "Zr", "Zr", "Zr", "Ni", "Ni", "Ni", "Ni", "Zr", "Zr", "Ni", "Ni", "Zr", "Zr", "H", "H", "H", "H", "H", "H", "H", "H", "H", "H", "H", "H", "C", "C", "C", "C", "C", "C", "C", "C", "C", "C", "C", "C", "C", "C", "C", "C", "C", "C", "C", "C", "C", "C", "C", "C", "C", "C", "C", "C", "C", "C", "C", "C", "C", "C", "C", "C", "C", "C", "C", "C", "C", "C", "C", "C", "C", "C", "C", "C", "C", "C", "C", "C", "C", "C", "C", "C", "C", "C", "C", "C", "C", "C", "C", "C", "C", "C", "C", "C", "C", "C", "C", "C", "C", "C", "C", "C", "C", "C", "C", "C", "C", "C", "C", "C", "C", "C", "C", "C", "C", "C", "C", "C", "C", "C", "C", "C", "C", "C", "C", "C", "C", "C", "C", "C", "C", "C", "C", "C", "C", "C", "C", "C", "C", "C", "C", "C", "C", "C", "C", "C", "C", "C", "C", "C", "C", "C", "C", "C", "C", "C", "C", "C", "C", "C", "C", "C", "C", "C", "C", "C", "C", "C", "C", "C", "C", "C", "C", "C", "C", "C", "C", "C", "C", "C", "C", "C", "C", "C", "C", "C", "C", "C", "C", "C", "C", "C", "C", "C", "C", "C", "C", "C", "C", "C", "C", "C", "C", "C", "C", "C", "H", "H", "H", "H", "H", "H", "H", "H", "H", "H", "H", "H", "Zr", "Zr", "Ni", "Ni", "Zr", "Zr", "Ni", "Ni", "Ni", "Ni", "Zr", "Zr", "Zr", "Zr", "Ni", "Ni", "Ni", "Ni", "Zr", "Zr", "Zr", "Zr", "Ni", "Ni", "Ni", "Ni", "Zr", "Zr", "Zr", "Zr", "Ni", "Ni", "Ni", "Ni"], "cartesian_positions_angstrom": [[-2.318, -8.144, -15.734], [-1.059, -2.803, -15.733], [-3.664, -5.031, -15.243], [-4.918, -10.374, -15.238], [-3.545, -2.242, -14.967], [-4.802, -7.587, -14.961], [-6.411, -9.017, -13.443], [-5.137, -3.669, -13.432], [-6.261, -6.228, -13.282], [-4.996, -0.89, -13.266], [-3.71, -5.747, -12.852], [-2.446, -0.395, -12.846], [-2.552, -3.16, -12.782], [-3.82, -8.51, -12.765], [-3.774, -5.899, -10.349], [-2.524, -0.32, -10.358], [-1.243, -2.344, -10.335], [-6.298, -5.909, -10.333], [-5.031, -0.297, -10.332], [-3.79, -2.358, -10.329], [-6.279, -9.474, -10.343], [-5.038, -3.886, -10.335], [-2.505, -7.43, -10.329], [-5.035, -7.419, -10.32], [-2.515, -3.864, -10.318], [-3.768, -9.517, -10.317], [-5.032, -0.903, -9.412], [-3.777, -5.324, -9.408], [-2.514, -0.902, -9.421], [-1.257, -1.752, -9.405], [-6.293, -5.319, -9.405], [-6.288, -8.888, -9.418], [-3.773, -8.879, -9.408], [-2.512, -8.033, -9.407], [-5.035, -4.467, -9.408], [-3.771, -1.753, -9.407], [-5.032, -8.031, -9.402], [-2.519, -4.476, -9.395], [-2.514, -7.116, -8.181], [-7.553, -10.671, -8.184], [-3.773, -6.234, -8.177], [-1.257, -2.675, -8.184], [-5.033, -10.677, -8.187], [-6.291, -9.793, -8.184], [-6.289, -6.235, -8.178], [-5.032, -3.555, -8.18], [-3.777, -9.793, -8.18], [-3.774, -2.673, -8.185], [-5.03, -7.115, -8.176], [-2.517, -3.554, -8.179], [-2.515, -8.01, -6.921], [-1.258, -1.78, -6.925], [-3.776, -8.899, -6.918], [-6.294, -8.905, -6.921], [-3.776, -1.777, -6.925], [-5.033, -4.446, -6.92], [-6.291, -5.339, -6.919], [-5.036, -0.885, -6.925], [-5.036, -8.012, -6.92], [-3.775, -5.34, -6.917], [-2.515, -4.447, -6.919], [-2.516, -0.884, -6.923], [-2.511, -7.12, -5.663], [-5.033, -7.121, -5.661], [-6.296, -9.792, -5.662], [-5.032, -3.562, -5.659], [-2.514, -3.559, -5.66], [-6.289, -6.227, -5.661], [-3.774, -2.666, -5.664], [-3.778, -9.79, -5.66], [-3.772, -6.231, -5.661], [-7.555, -10.684, -5.663], [-1.254, -2.666, -5.662], [-5.036, -10.682, -5.659], [-5.034, -8.014, -4.404], [-2.513, -8.009, -4.406], [-3.772, -8.9, -4.402], [-6.292, -5.341, -4.403], [-2.518, -0.89, -4.403], [-2.516, -4.451, -4.403], [-5.031, -4.451, -4.402], [-6.293, -8.903, -4.403], [-3.775, -1.782, -4.402], [-5.034, -0.89, -4.404], [-3.774, -5.344, -4.402], [-1.258, -1.779, -4.402], [0.0, 0.0, -3.147], [-1.259, -2.67, -3.147], [-2.518, -7.121, -3.147], [-3.777, -9.792, -3.147], [-2.518, 0.0, -3.147], [-3.777, -2.67, -3.147], [-5.036, -7.121, -3.147], [-6.294, -9.792, -3.147], [-5.036, -3.561, -3.147], [-6.294, -6.231, -3.147], [-2.518, -3.561, -3.147], [-3.777, -6.231, -3.147], [-6.294, -8.902, -1.888], [-5.036, -0.89, -1.888], [-1.259, -5.341, -1.888], [-2.518, -8.011, -1.888], [-3.777, -8.902, -1.888], [-2.518, -0.89, -1.888], [-3.777, -5.341, -1.888], [-5.036, -8.011, -1.888], [-3.777, -1.78, -1.888], [-5.036, -4.451, -1.888], [-1.259, -1.78, -1.888], [-2.518, -4.451, -1.888], [-5.036, -7.121, -0.629], [-6.294, -9.792, -0.629], [-5.036, -3.561, -0.629], [-6.294, -6.231, -0.629], [-2.518, -7.121, -0.629], [-3.777, -9.792, -0.629], [-2.518, -3.561, -0.629], [-3.777, -6.231, -0.629], [-2.518, 0.0, -0.629], [-3.777, -2.67, -0.629], [0.0, 0.0, -0.629], [-1.259, -2.67, -0.629], [-3.777, -5.341, 0.629], [-5.036, -8.011, 0.629], [-3.777, -1.78, 0.629], [-5.036, -4.451, 0.629], [-6.294, -5.341, 0.629], [-2.518, -8.011, 0.629], [-1.259, -1.78, 0.629], [-2.518, -4.451, 0.629], [-3.777, -8.902, 0.629], [-2.518, -0.89, 0.629], [-6.294, -8.902, 0.629], [-5.036, -0.89, 0.629], [-2.518, -3.561, 1.888], [-3.777, -6.231, 1.888], [-2.518, 0.0, 1.888], [-3.777, -2.67, 1.888], [-5.036, -3.561, 1.888], [-6.294, -6.231, 1.888], [0.0, 0.0, 1.888], [-1.259, -2.67, 1.888], [-2.518, -7.121, 1.888], [-3.777, -9.792, 1.888], [-5.036, -7.121, 1.888], [-6.294, -9.792, 1.888], [-1.259, -1.78, 3.147], [-2.518, -4.451, 3.147], [-3.777, -8.902, 3.147], [-2.518, -0.89, 3.147], [-3.777, -1.78, 3.147], [-5.036, -4.451, 3.147], [-6.294, -8.902, 3.147], [-5.036, -0.89, 3.147], [-1.259, -5.341, 3.147], [-2.518, -8.011, 3.147], [-3.777, -5.341, 3.147], [-5.036, -8.011, 3.147], [-5.041, -7.12, 4.403], [-5.037, -10.682, 4.401], [-3.779, -2.668, 4.405], [-1.26, -2.669, 4.405], [-2.52, -3.558, 4.4], [-6.3, -6.23, 4.404], [-2.521, -10.682, 4.402], [-5.037, -3.56, 4.401], [-3.78, -6.231, 4.403], [-6.296, -9.792, 4.404], [-2.522, -7.121, 4.404], [-3.779, -9.79, 4.404], [-2.524, -0.887, 5.66], [-1.265, -1.779, 5.661], [-2.524, -4.448, 5.657], [-1.266, -5.34, 5.662], [-3.784, -1.779, 5.663], [-2.522, -8.01, 5.661], [-5.041, -4.45, 5.658], [-5.042, -0.886, 5.661], [-5.04, -8.008, 5.662], [-6.299, -8.9, 5.659], [-3.782, -5.341, 5.661], [-3.781, -8.901, 5.663], [-1.264, -2.674, 6.919], [-3.788, -6.231, 6.922], [-5.045, -10.676, 6.92], [-6.302, -9.791, 6.92], [-2.525, -3.555, 6.918], [-2.529, -7.114, 6.921], [-3.783, -2.671, 6.921], [-5.046, -7.115, 6.922], [-5.041, -3.556, 6.918], [-2.524, -10.675, 6.922], [-6.305, -6.229, 6.924], [-3.785, -9.794, 6.922], [-1.27, -1.752, 8.137], [-2.526, -8.034, 8.147], [-6.3, -8.88, 8.15], [-2.53, -4.467, 8.147], [-2.53, -0.905, 8.15], [-5.047, -4.466, 8.148], [-3.789, -1.755, 8.146], [-5.048, -0.902, 8.154], [-3.787, -8.882, 8.15], [-3.79, -5.319, 8.152], [-5.044, -8.024, 8.154], [-1.27, -5.316, 8.155], [-2.521, -7.397, 9.055], [-6.296, -9.492, 9.069], [-1.269, -2.36, 9.063], [-3.796, -9.485, 9.074], [-5.028, -3.866, 9.075], [-3.786, -2.333, 9.075], [-2.523, -0.315, 9.078], [-2.544, -3.868, 9.073], [-3.79, -5.92, 9.075], [-5.05, -7.438, 9.079], [-6.297, -5.897, 9.092], [-5.052, -0.324, 9.092], [-2.52, -8.425, 11.509], [-1.271, -3.094, 11.524], [-6.412, -5.85, 11.6], [-5.145, -0.497, 11.602], [-3.861, -5.368, 12.029], [-2.594, -0.029, 12.044], [-3.729, -2.584, 12.173], [-4.972, -7.917, 12.189], [-6.582, -9.348, 13.704], [-5.322, -4.01, 13.708], [-5.196, -1.218, 13.994], [-6.461, -6.559, 13.994], [-2.77, -3.436, 14.48], [-4.028, -8.777, 14.483], [-2.663, -0.647, 14.606], [-3.927, -5.994, 14.599], [-4.119, -1.989, 16.337], [-5.38, -7.331, 16.337], [-6.547, -9.9, 16.431], [-5.285, -4.56, 16.428], [-1.606, -1.48, 16.99], [-2.866, -6.821, 16.991], [-4.006, -9.386, 17.151], [-2.745, -4.044, 17.149], [-5.538, -10.797, 18.769], [-4.276, -5.454, 18.769], [-5.412, -8.018, 18.931], [-4.154, -2.676, 18.929], [-2.996, -10.275, 19.488], [-1.733, -4.935, 19.485], [-2.901, -7.506, 19.592], [-1.644, -2.166, 19.589], [-4.352, -8.848, 21.33], [-3.097, -3.513, 21.321]]}, "structure_relaxed_in_r2scan": {"lattice_angstrom": [[-5.035, 0.0, 0.0], [-2.518, -10.682, 0.0], [3.106, 2.176, 37.345]], "species": ["Zr", "Zr", "Zr", "Zr", "Ni", "Ni", "Ni", "Ni", "Zr", "Zr", "Ni", "Ni", "Zr", "Zr", "H", "H", "H", "H", "H", "H", "H", "H", "H", "H", "H", "H", "C", "C", "C", "C", "C", "C", "C", "C", "C", "C", "C", "C", "C", "C", "C", "C", "C", "C", "C", "C", "C", "C", "C", "C", "C", "C", "C", "C", "C", "C", "C", "C", "C", "C", "C", "C", "C", "C", "C", "C", "C", "C", "C", "C", "C", "C", "C", "C", "C", "C", "C", "C", "C", "C", "C", "C", "C", "C", "C", "C", "C", "C", "C", "C", "C", "C", "C", "C", "C", "C", "C", "C", "C", "C", "C", "C", "C", "C", "C", "C", "C", "C", "C", "C", "C", "C", "C", "C", "C", "C", "C", "C", "C", "C", "C", "C", "C", "C", "C", "C", "C", "C", "C", "C", "C", "C", "C", "C", "C", "C", "C", "C", "C", "C", "C", "C", "C", "C", "C", "C", "C", "C", "C", "C", "C", "C", "C", "C", "C", "C", "C", "C", "C", "C", "C", "C", "C", "C", "C", "C", "C", "C", "C", "C", "C", "C", "C", "C", "C", "C", "C", "C", "C", "C", "C", "C", "C", "C", "C", "C", "C", "C", "C", "C", "C", "C", "C", "C", "C", "C", "C", "C", "C", "C", "C", "C", "C", "C", "C", "C", "H", "H", "H", "H", "H", "H", "H", "H", "H", "H", "H", "H", "Zr", "Zr", "Ni", "Ni", "Zr", "Zr", "Ni", "Ni", "Ni", "Ni", "Zr", "Zr", "Zr", "Zr", "Ni", "Ni", "Ni", "Ni", "Zr", "Zr", "Zr", "Zr", "Ni", "Ni", "Ni", "Ni", "Zr", "Zr", "Zr", "Zr", "Ni", "Ni", "Ni", "Ni"], "cartesian_positions_angstrom": [[-2.311, -8.19, -15.857], [-1.048, -2.845, -15.868], [-3.656, -5.031, -15.376], [-4.914, -10.37, -15.371], [-3.504, -2.241, -15.09], [-4.763, -7.581, -15.077], [-6.362, -8.957, -13.556], [-5.101, -3.618, -13.566], [-6.27, -6.197, -13.465], [-5.006, -0.853, -13.471], [-3.723, -5.693, -12.971], [-2.459, -0.34, -12.967], [-2.553, -3.129, -12.903], [-3.816, -8.468, -12.88], [-3.769, -5.888, -10.339], [-2.524, -0.324, -10.344], [-1.252, -2.338, -10.338], [-6.291, -5.914, -10.331], [-5.036, -0.314, -10.337], [-3.786, -2.339, -10.337], [-6.286, -9.475, -10.338], [-5.03, -3.88, -10.329], [-2.507, -7.436, -10.336], [-5.04, -7.432, -10.333], [-2.519, -3.888, -10.334], [-3.774, -9.488, -10.33], [-5.034, -0.9, -9.413], [-3.777, -5.318, -9.406], [-2.518, -0.9, -9.414], [-1.259, -1.752, -9.412], [-6.288, -5.321, -9.41], [-6.293, -8.886, -9.416], [-3.775, -8.878, -9.414], [-2.513, -8.029, -9.413], [-5.033, -4.463, -9.405], [-3.775, -1.752, -9.411], [-5.038, -8.03, -9.412], [-2.515, -4.472, -9.404], [-2.517, -7.118, -8.18], [-7.546, -10.674, -8.184], [-3.774, -6.23, -8.178], [-1.257, -2.667, -8.187], [-5.033, -10.676, -8.183], [-6.288, -9.79, -8.181], [-6.293, -6.235, -8.184], [-5.034, -3.55, -8.179], [-3.773, -9.794, -8.186], [-3.776, -2.667, -8.187], [-5.031, -7.116, -8.184], [-2.516, -3.551, -8.184], [-2.517, -8.011, -6.921], [-1.258, -1.78, -6.923], [-3.777, -8.903, -6.924], [-6.293, -8.9, -6.92], [-3.776, -1.779, -6.922], [-5.038, -4.449, -6.924], [-6.294, -5.345, -6.92], [-5.035, -0.886, -6.925], [-5.035, -8.007, -6.922], [-3.776, -5.338, -6.92], [-2.515, -4.447, -6.924], [-2.516, -0.886, -6.924], [-2.516, -7.123, -5.662], [-5.036, -7.124, -5.659], [-6.295, -9.792, -5.665], [-5.034, -3.562, -5.665], [-2.518, -3.561, -5.663], [-6.293, -6.23, -5.661], [-3.776, -2.668, -5.664], [-3.776, -9.793, -5.665], [-3.776, -6.233, -5.667], [-7.552, -10.686, -5.663], [-1.258, -2.67, -5.666], [-5.037, -10.686, -5.662], [-5.033, -8.016, -4.403], [-2.516, -8.014, -4.405], [-3.774, -8.904, -4.406], [-6.296, -5.338, -4.404], [-2.518, -0.893, -4.404], [-2.52, -4.452, -4.405], [-5.036, -4.451, -4.405], [-6.293, -8.903, -4.406], [-3.777, -1.78, -4.405], [-5.035, -0.892, -4.404], [-3.778, -5.343, -4.408], [-1.258, -1.781, -4.406], [0.0, 0.0, -3.147], [-1.259, -2.67, -3.147], [-2.518, -7.121, -3.147], [-3.777, -9.792, -3.147], [-2.518, 0.0, -3.147], [-3.777, -2.67, -3.147], [-5.036, -7.121, -3.147], [-6.294, -9.792, -3.147], [-5.036, -3.561, -3.147], [-6.294, -6.231, -3.147], [-2.518, -3.561, -3.147], [-3.777, -6.231, -3.147], [-6.294, -8.902, -1.888], [-5.036, -0.89, -1.888], [-1.259, -5.341, -1.888], [-2.518, -8.011, -1.888], [-3.777, -8.902, -1.888], [-2.518, -0.89, -1.888], [-3.777, -5.341, -1.888], [-5.036, -8.011, -1.888], [-3.777, -1.78, -1.888], [-5.036, -4.451, -1.888], [-1.259, -1.78, -1.888], [-2.518, -4.451, -1.888], [-5.036, -7.121, -0.629], [-6.294, -9.792, -0.629], [-5.036, -3.561, -0.629], [-6.294, -6.231, -0.629], [-2.518, -7.121, -0.629], [-3.777, -9.792, -0.629], [-2.518, -3.561, -0.629], [-3.777, -6.231, -0.629], [-2.518, 0.0, -0.629], [-3.777, -2.67, -0.629], [0.0, 0.0, -0.629], [-1.259, -2.67, -0.629], [-3.777, -5.341, 0.629], [-5.036, -8.011, 0.629], [-3.777, -1.78, 0.629], [-5.036, -4.451, 0.629], [-6.294, -5.341, 0.629], [-2.518, -8.011, 0.629], [-1.259, -1.78, 0.629], [-2.518, -4.451, 0.629], [-3.777, -8.902, 0.629], [-2.518, -0.89, 0.629], [-6.294, -8.902, 0.629], [-5.036, -0.89, 0.629], [-2.518, -3.561, 1.888], [-3.777, -6.231, 1.888], [-2.518, 0.0, 1.888], [-3.777, -2.67, 1.888], [-5.036, -3.561, 1.888], [-6.294, -6.231, 1.888], [0.0, 0.0, 1.888], [-1.259, -2.67, 1.888], [-2.518, -7.121, 1.888], [-3.777, -9.792, 1.888], [-5.036, -7.121, 1.888], [-6.294, -9.792, 1.888], [-1.259, -1.78, 3.147], [-2.518, -4.451, 3.147], [-3.777, -8.902, 3.147], [-2.518, -0.89, 3.147], [-3.777, -1.78, 3.147], [-5.036, -4.451, 3.147], [-6.294, -8.902, 3.147], [-5.036, -0.89, 3.147], [-1.259, -5.341, 3.147], [-2.518, -8.011, 3.147], [-3.777, -5.341, 3.147], [-5.036, -8.011, 3.147], [-5.034, -7.119, 4.403], [-5.033, -10.686, 4.41], [-3.776, -2.669, 4.408], [-1.258, -2.67, 4.407], [-2.518, -3.561, 4.409], [-6.293, -6.23, 4.407], [-2.514, -10.682, 4.406], [-5.034, -3.559, 4.406], [-3.775, -6.23, 4.406], [-6.29, -9.792, 4.407], [-2.517, -7.122, 4.405], [-3.776, -9.793, 4.407], [-2.515, -0.889, 5.67], [-1.256, -1.78, 5.667], [-2.517, -4.454, 5.667], [-1.256, -5.346, 5.668], [-3.774, -1.78, 5.668], [-2.514, -8.01, 5.666], [-5.034, -4.45, 5.664], [-5.032, -0.886, 5.667], [-5.032, -8.009, 5.659], [-6.289, -8.901, 5.665], [-3.777, -5.346, 5.665], [-3.774, -8.901, 5.664], [-1.258, -2.676, 6.93], [-3.774, -6.237, 6.924], [-5.031, -10.676, 6.929], [-6.291, -9.796, 6.925], [-2.519, -3.556, 6.927], [-2.515, -7.12, 6.929], [-3.778, -2.673, 6.928], [-5.034, -7.119, 6.92], [-5.034, -3.556, 6.925], [-2.516, -10.676, 6.927], [-6.292, -6.235, 6.928], [-3.774, -9.792, 6.926], [-1.258, -1.753, 8.15], [-2.513, -8.034, 8.161], [-6.288, -8.884, 8.156], [-2.522, -4.474, 8.152], [-2.519, -0.905, 8.158], [-5.039, -4.471, 8.149], [-3.777, -1.762, 8.156], [-5.033, -0.907, 8.153], [-3.774, -8.883, 8.16], [-3.781, -5.325, 8.153], [-5.031, -8.026, 8.155], [-1.261, -5.325, 8.156], [-2.51, -7.433, 9.085], [-6.284, -9.48, 9.08], [-1.253, -2.336, 9.084], [-3.781, -9.477, 9.085], [-5.025, -3.885, 9.078], [-3.778, -2.347, 9.081], [-2.515, -0.318, 9.083], [-2.532, -3.889, 9.082], [-3.78, -5.909, 9.081], [-5.035, -7.438, 9.077], [-6.29, -5.899, 9.09], [-5.034, -0.342, 9.092], [-2.525, -8.482, 11.582], [-1.271, -3.139, 11.608], [-6.399, -5.926, 11.678], [-5.136, -0.572, 11.682], [-3.853, -5.418, 12.173], [-2.589, -0.074, 12.167], [-3.757, -2.653, 12.273], [-5.013, -7.995, 12.262], [-6.615, -9.379, 13.776], [-5.356, -4.037, 13.791], [-5.204, -1.248, 14.08], [-6.464, -6.591, 14.075], [-2.777, -3.436, 14.569], [-4.031, -8.772, 14.557], [-2.677, -0.634, 14.696], [-3.937, -5.975, 14.7], [-4.101, -1.929, 16.442], [-5.362, -7.273, 16.437], [-6.546, -9.845, 16.483], [-5.29, -4.508, 16.493], [-1.593, -1.438, 17.04], [-2.854, -6.778, 17.043], [-4.0, -9.328, 17.234], [-2.741, -3.986, 17.242], [-5.53, -10.805, 18.796], [-4.271, -5.463, 18.805], [-5.417, -8.012, 18.998], [-4.16, -2.671, 19.001], [-2.981, -10.281, 19.548], [-1.725, -4.944, 19.557], [-2.909, -7.516, 19.604], [-1.651, -2.178, 19.6], [-4.334, -8.814, 21.34], [-3.077, -3.472, 21.344]]}}], "run_times": ["structure search with the learned potential PET-MAD, 4 runs (215 to 264 atoms): 1,127 to 2,500 s each on 16 vCPUs (AMD EPYC, Intel Xeon).", "r²SCAN relaxation in our DFT code, 3 runs (252 to 264 atoms): 620 to 858 s each on 16 vCPUs (AMD EPYC, Intel Xeon).", "r²SCAN single point in our DFT code, 3 runs (252 to 264 atoms): 1,769 to 2,976 s each on 16 vCPUs (AMD EPYC, Intel Xeon)."]}